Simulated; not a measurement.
{"formula": "Al2AmSi2O8", "space_group": "P-3c1", "property": "relaxed structure and formation energy", "method": {"name": "r²SCAN", "program": "dft", "known_error": "On compounds of Pa to Cm in our tests, with or without rVV10, it missed over 50 measured formation enthalpies by 0.07 to 0.08 eV per atom and 147 volumes by 2.2% on average."}, "notes": ["DFT took every step of the relaxation. No distortion of lower symmetry was looked for, except any that an order of spins or orbitals brings, so the crystal may be unstable against one.", "The values with spin–orbit coupling rest on a further run, with no atom moved and the spins started along c. All the others leave it out. With Pa to Cm we haven't tested the coupling's effect on the formation energy against measurement, and it can differ much between functionals and between programs.", "The hull is built from a list of measured and predicted phases of these elements, in the same method. Most of those were relaxed by a learned potential and then loosely by DFT, which in a few left the potential's cell as it was.", "In our tests the cohesive energies of Th to Cm missed by up to 1 eV per atom.", "The density takes Am's mass number as 243.", "A label such as O1 counts that element's sites, in the structure's order.", "Our list of phases has no other structure of this formula, so none was compared.", "Nearly all the compounds of Am from which the hull is built are copies of like elements' compounds, so a missing competing phase is likelier than usual.", "A partly filled 5f shell has several states in r²SCAN, and a calculation can end in one that is up to 0.1 eV per atom above the lowest, with another gap and another ranking of the magnetic orders. In our tests against measurement, r²SCAN bound trivalent americium too weakly, by about 0.8 eV for each Am atom, and tetravalent by 0.4. So it can make americium divalent where it really isn't.", "The moments on americium are the spins alone, without the orbital moment. In trivalent americium, the usual kind, the orbital moment cancels the spin, so americium may really have no moment.", "Americium has no stable isotope, so this crystal is radioactive.", "With spin–orbit coupling a gap in r²SCAN is usually too narrow, so it needn't be nearer the real one than the gap without.", "r²SCAN can choose the wrong magnetic order, or give one to a crystal that really has none."], "caution": "Some of these results are doubtful; see the notes after them.", "structure": {"cell": {"a": 5.22, "c": 15.267}, "sites": [["Al", "4d", "1/3", "2/3", 0.1449], ["Am", "2b", 0, 0, 0], ["Si", "4d", "1/3", "2/3", 0.3603], ["O", "4d", "1/3", "2/3", 0.2564], ["O", "12g", 0.0122, 0.4152, 0.3989]], "relaxed_in": "r²SCAN", "before_relaxation": {"source": "a guess, made by putting other elements into another crystal's structure, with its cell estimated from like compounds, by learned potentials and a fit to DFT's volumes", "space_group": "P-3c1", "cell": {"a": 5.194, "c": 15.286}, "sites": [["Al", "4d", "1/3", "2/3", 0.1455], ["Am", "2b", 0, 0, 0], ["Si", "4d", "1/3", "2/3", 0.3607], ["O", "4d", "1/3", "2/3", 0.257], ["O", "12g", 0.0115, 0.4113, 0.3989]]}}, "values": {"formation_energy_eV_per_atom": -3.159, "energy_above_hull_meV_per_atom": 1, "cohesive_energy_eV_per_atom": 6.35, "band_gap_eV": 0.41, "gap_is_direct": false, "least_direct_gap_eV": 0.45, "density_g_per_cm3": 4.44, "volume_Å3_per_atom": 13.86, "magnetic_order": "ferromagnetic", "kind_of_order_is_decided_in_this_method": false, "net_moment_μB_per_formula_unit": 7.0, "formation_energy_with_spin_orbit_eV_per_atom": -3.138, "band_gap_with_spin_orbit_eV": 0.0, "dimensions_of_bonding": 3, "is_polar": false, "nearest_neighbours_Å": {"Si–O": 1.59, "Al–O": 1.7, "Am–O": 2.64}, "neighbours": {"Al": "4 O (1 at 1.70 and 3 at 1.76 Å) [AlO₄ tetrahedron]", "Am": "6 O at 2.64 Å [AmO₆ octahedron]", "Si": "4 O (1 at 1.59 and 3 at 1.64 Å) [SiO₄ tetrahedron]", "O1": "1 Si at 1.59 Å and 1 Al at 1.70 Å (Si–O–Al 180°)", "O2": "1 Si at 1.64 Å, 1 Al at 1.76 Å (Si–O–Al 125°) and 1 Am at 2.64 Å"}, "shortest_distances_of_other_pairs_Å": {"Al–Si": 3.01, "Am–Si": 3.69, "Al–Am": 3.74}, "lowest_mixture_of_other_formulas": [{"formula": "Al2SiO5", "space_group": "P-1", "share_of_atoms": 0.615, "formation_energy_eV_per_atom": -3.207, "structure_is_from": "the Materials Project"}, {"formula": "Am5Si3O13", "space_group": "P6_3/m", "share_of_atoms": 0.323, "formation_energy_eV_per_atom": -3.239, "structure_is_by_analogy": true}, {"formula": "SiO2", "space_group": "P3_221", "share_of_atoms": 0.046, "formation_energy_eV_per_atom": -3.021, "structure_is_from": "the Materials Project"}, {"formula": "Si", "share_of_atoms": 0.015}], "energy_above_that_mixture_meV_per_atom": 1}, "notes_on_the_results": {"notes": ["Through its 4 O, Al shares corners with 3 Am and 4 Si. Through its 6 O, Am shares corners with 6 Al and 6 Si. Through its 4 O, Si shares corners with 4 Al and 3 Am.", "The formation energy is relative to fcc Al, distorted double hcp Am (antiferromagnetic in r²SCAN, unlike the real metal), diamond Si and O₂ molecules.", "The relaxed crystal is itself among the listed phases, one built by analogy with a form of SrAl₂Si₂O₈.", "The magnetic order is undecided, since the lowest states are too close to rank with confidence.", "The gap depends on the order: in r²SCAN and on the same k-points, another state, with opposed spins and no net moment, has a gap that is 0.11 eV wider.", "The band gap is indirect, from M to Γ. Both edges of the gap belong to the majority spin. The least direct gap within one spin lies at Γ. r²SCAN puts the filled 5f levels of americium too high and the empty ones too low, so the real gap may be much wider than r²SCAN's, as it was by 1.5 to 2 eV in our tests of three dioxides.", "With spin–orbit coupling it has no gap, as the valence and conduction bands, of both spins together, overlap by at least 0.03 eV."]}, "run_times": {"relaxation_and_ground_state": ["r²SCAN single point (26 atoms, 36 k-points, spin-polarised): 28 s on 4 vCPUs (AMD EPYC).", "r²SCAN single point, 11 runs (spin-polarised): from 17 s (26 atoms, 72 k-points, light settings) to 3.7 min (52 atoms, 98 k-points) on 16 vCPUs (Intel Xeon), summing to 11 min.", "r²SCAN relaxation (26 atoms, 72 k-points, spin-polarised, 8 steps): 82 s on 16 vCPUs (Intel Xeon).", "r²SCAN single point with band energies, 3 runs (26 atoms, spin-polarised): from 20 s (50 k-points, bands at 9 k-points) to 51 s (196 k-points, bands at 58 k-points) on 16 vCPUs (Intel Xeon), summing to 2.0 min.", "r²SCAN+SOC single point with band energies (26 atoms, 50 k-points, bands at 9 k-points): 2.0 min on 16 vCPUs (Intel Xeon).", "Together these used 4.4 vCPU-hours."]}}